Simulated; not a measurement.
{"formula": "WNi2Rh6", "space_group": "C2/m", "property": "magnetic ground state among collinear orders", "method": {"name": "r²SCAN", "program": "dft", "known_error": "On metals of V to Ni other than oxides and halides in our tests, it told rightly whether a magnet has a net moment or is an antiferromagnet in 82 of 96, made strong magnets' net moments 14% too large on average, and gave moments to 13 of 22 that have no magnetic order. Its competing phases and elements may have used any of our builds. Put on one zero, their energies agreed within 0.13 meV per atom in nine of ten, but about one magnetic run in fifty ended in another state."}, "notes": ["The moments are spins alone, and a site's is that within a sphere whose radius is about 0.4 of its atom's shortest bond.", "A label such as Rh1 counts that element's sites, in the structure's order.", "The values with spin–orbit coupling rest on a further run, with no atom moved and the spins started along c. All the others leave it out.", "Moments that are too large can reverse the polarisation's sign, as they do in iron.", "In our tests r²SCAN made most magnetic metals' net moments too large, a few by over half. A weak moment can be several times too large, and even a large one may not be real."], "caution": "Some of these results are doubtful; see the notes after them.", "values": {"magnetic_order": "ferromagnetic", "kind_of_order_is_decided_in_this_method": false, "net_moment_μB_per_formula_unit": 1.37, "magnetisation_T": 0.13, "site_moments_μB": {"W": -0.07, "Ni": 0.41, "Rh1": 0.2, "Rh2": 0.08, "Rh3": 0.07}, "spin_polarisation_at_fermi_level_percent": -4, "with_spin_orbit": {"sizes_of_spin_moments_μB": {"Ni": 0.4, "Rh": {"from": 0.07, "to": 0.2}}, "net_spin_moment_μB_per_formula_unit": 1.31}, "without_it_on_the_same_k_points": {"sizes_of_spin_moments_μB": {"Ni": 0.41, "Rh": {"from": 0.07, "to": 0.21}}, "net_spin_moment_μB_per_formula_unit": 1.35}, "list_of_orders": [{"order": "parallel spins", "energy_meV_per_magnetic_atom": 0}, {"order": "spins opposed in 1/3 of the Ni–Ni pairs at 3.77 Å, all at 4.55 Å and none at 4.64 Å", "energy_meV_per_magnetic_atom": 0.1}, {"order": "spins opposed in none of the Ni–Ni pairs at 3.77 Å, all at 4.55 Å and none at 4.64 Å (0.1 μB on Rh)", "energy_meV_per_magnetic_atom": 2.8}, {"order": "spins opposed in none of the Ni–Ni pairs at 3.77 Å, none at 4.55 Å and all at 4.64 Å (0.1 μB on Rh)", "energy_meV_per_magnetic_atom": 5.2}]}, "structure": {"cell": {"a": 8.348, "b": 3.774, "c": 7.936, "beta": 107.37}, "sites": [["W", "2a", 0, 0, 0], ["Ni", "4i", 0.3337, 0, 0.7795], ["Rh", "4i", 0.0047, 0, 0.3277], ["Rh", "4i", 0.336, 0, 0.1123], ["Rh", "4i", 0.335, 0, 0.448]], "relaxed_in": "r²SCAN", "starting_structure": "a calculated one from the Alexandria database"}, "ground_state": {"method": "r²SCAN", "program": "dft", "energy_above_hull_meV_per_atom": 49}, "notes_on_the_results": {"notes": ["By their coarse meshes of k-points, the list's energies can be several meV off.", "The polarisation is averaged over about 0.1 eV, and is negative since it favours the minority spin.", "The magnetic order is undecided, since the lowest states are too close to rank with confidence. One of them has opposed spins and no net moment, and the values are for another. DFT often gives a metal weak moments that the real one lacks, so this one's may not be real.", "This is the lowest state found from 27 collinear starts. The list's distances and energies, per Ni, are from rougher runs with fewer k-points, on the structure relaxed from parallel spins. With the full k-points, and relaxed only where that promised a gain, the best other state lies 0.2 meV per Ni higher. The list leaves out the state without moments, which lies at +7.0."]}}